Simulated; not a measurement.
{"formula": "La8Ir3AuTe4", "space_group": "R-3m", "property": "Bader charges", "method": {"name": "r²SCAN+rVV10, with Bader's analysis of the density", "program": "our DFT code", "known_error": "In our tests on over 100 crystals, our DFT code's and VASP's mean charges of an element differed by 0.01 e in the median, and by about 0.3 e at most, in perchlorates, where our DFT code's match a calculation with all the electrons."}, "notes": ["A Bader charge is not an oxidation state: in a salt it's usually smaller, and in an alloy it also counts how the atoms share the space.", "Our own script averages the atoms' charges, and gives any maximum of the density on a bond between two like atoms of a non-metal or metalloid to those atoms.", "Electrons between the atoms, as in an electride, count as an atom's unless the density has a maximum there.", "The values leave out spin–orbit coupling."], "values": {"mean_charges_e": {"La": 1.53, "Ir": -1.88, "Au": -1.48, "Te": -1.27}, "mean_basin_volumes_Å3": {"La": 23.1, "Ir": 33.8, "Au": 34.6, "Te": 41.8}}, "structure": {"cell": {"a": 8.595, "c": 22.885}, "sites": [["La", "6c", 0, 0, 0.2365], ["La", "18h", 0.1597, 0.8403, 0.0958], ["Ir", "9d", 0.5, 0, 0.5], ["Au", "3b", 0, 0, 0.5], ["Te", "3a", 0, 0, 0], ["Te", "9e", 0.5, 0, 0]], "relaxed_in": "r²SCAN+rVV10", "starting_structure": "a calculated one from the Alexandria database"}, "ground_state": {"method": "r²SCAN+rVV10", "program": "our DFT code", "energy_above_hull_meV_per_atom": 43, "magnetic_order": "none"}, "run_times": {"this_property": ["Our DFT code, r²SCAN+rVV10 single point with Bader charges (16 atoms, 448 k-points): 40 s on 16 vCPUs (AMD EPYC)."]}}